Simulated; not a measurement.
{"formula": "GdFe5P3", "space_group": "Pnma", "property": "Bader charges", "method": {"name": "r²SCAN, with Bader's analysis of the density", "program": "our DFT code", "known_error": "In our tests on over 100 crystals, our DFT code's and VASP's mean charges of an element differed by 0.01 e in the median, and by about 0.3 e at most, in perchlorates, where our DFT code's match a calculation with all the electrons."}, "notes": ["Sites are numbered by element in the order of the structure's list, and are given only where an element's atoms differ by 0.05 e or more.", "A Bader charge is not an oxidation state: in a salt it's usually smaller, and in an alloy it also counts how the atoms share the space.", "Our own script averages the atoms' charges, and gives any maximum of the density on a bond between two like atoms of a non-metal or metalloid to those atoms.", "Electrons between the atoms, as in an electride, count as an atom's unless the density has a maximum there.", "The remaining notes are on the crystal's structure and ground state.", "r²SCAN puts the magnetic metals Cr, Fe and Co too low in energy beside many of their compounds, so one that has been made can seem unstable, most of all where that element is among its competing phases.", "r²SCAN can give a metal moments that are too large, or that the real one lacks, and can choose the wrong order."], "structure": {"cell": {"a": 12.338, "b": 3.637, "c": 10.788}, "sites": [["Gd", "4c", 0.2076, 0.25, 0.0879], ["Fe", "4c", 0.1823, 0.25, 0.7906], ["Fe", "4c", 0.1895, 0.25, 0.3814], ["Fe", "4c", 0.4354, 0.25, 0.9639], ["Fe", "4c", 0.4774, 0.25, 0.2204], ["Fe", "4c", 0.4967, 0.25, 0.5901], ["P", "4c", 0.1151, 0.25, 0.5889], ["P", "4c", 0.3779, 0.25, 0.7641], ["P", "4c", 0.3799, 0.25, 0.4115]], "relaxed_in": "r²SCAN", "starting_structure": "a calculated one from the Materials Project"}, "values": {"mean_charges_e": {"Gd": 1.53, "Fe": 0.42, "P": -1.22}, "charges_of_unlike_sites_e": {"Fe1": 0.38, "Fe2": 0.35, "Fe3": 0.35, "Fe4": 0.67, "Fe5": 0.37, "P1": -1.18, "P2": -1.2, "P3": -1.27}, "mean_basin_volumes_Å3": {"Gd": 15.4, "Fe": 11.1, "P": 16.8}}, "ground_state": {"method": "r²SCAN", "program": "our DFT code", "energy_above_hull_meV_per_atom": 21, "magnetic_order": "antiferromagnetic"}, "run_times": {"this_property": ["Our DFT code, r²SCAN single point with Bader charges (36 atoms, 180 k-points, spin-polarised): 10 min on 16 vCPUs (AMD EPYC)."]}}